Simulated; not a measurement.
{"material": "amorphous SiO₂/largely crystalline HfO₂ with an oxide layer of 50% Dy and 50% Ra, at 3.6×10¹⁴ cations/cm²", "family": "thinner and thicker dipole layers between amorphous silica and largely crystalline hafnia", "design": {"dopant": "Ra", "codopant": "Dy", "share": 50, "cations": 4}, "added_cations_1e14_per_cm2": {"Dy": 1.81, "Ra": 1.81}, "method": "Learned potentials made this structure. NEP89 quenched the two films, and PET-MAD relaxed them, and then, with every mass set to 25 u, melted the middle of the stack at 5000 K, held it at 3200 K for 4.5 ps, cooled it to 1400 K in 9 ps and then to 100 K, and relaxed it. r²SCAN in our DFT code at 500 eV (PAW, Γ point, dipole correction) then relaxed it for up to 12 steps, towards 0.12 eV/Å. Atoms tagged 0 stayed where the potentials put them, and those tagged 2 moved as one body. The undoped stacks' and crystalline oxides' values were calculated beforehand in our DFT code, with the same PAW files. A threshold shift is the vacuum step of a blank, which is the same stack with a layer of HfO₂, less this stack's. The learned potential is poor for open 4f shells, so it melted Y in place of Dy, and only the DFT relaxation tells the two apart. There Dy is trivalent, with its 4f electrons held in the core, so their levels are left out of the gap. The blank's layer has as many cations as this one. What HSE06 adds to the blank is taken from a blank with eight. No cell was tested for whether bonds still join the silica to the hafnia.", "check_against_measurements": "At this dose the method failed its check. With La, Al and Y, mean shifts from the blank were 0.165 V off, where predicting no shift gives 0.166, though the three came out in the measured order. From the stack with no layer, which wasn't the check's zero, they were 0.05 V off. The measured values were interpolated or scaled from other doses, and the other elements and quantities are unchecked at this one. Measured with Dy alone, in other stacks: about −0.25 V from a 1 nm cap, of which an unknown share reached the interface (Van Elshocht et al., Journal of Vacuum Science and Technology B 27, 209, 2009). No measured shift was compared for Ra.", "limits": "There is no silicon channel, gate metal or fixed charge, and the layer was put at the interface by hand. The potentials have no explicit long-range electrostatics. PET-MAD's energies favour large dipoles more than r²SCAN's do, so it probably exaggerates differences between layers. The slab's free faces can set its gap. The melt's height is fixed by an assumed volume for each oxide, which the added thickness mostly repeats.", "note": "This is one small glass. Its step scatters from glass to glass by 0.6 to 1.2 V, depending on the layer, so only the mean of many is a prediction. A state's shares are as our DFT code divides it among the atoms, and another division would give other shares.", "caution": "Some of these results are doubtful; see the notes after them.", "zero_of_the_shifts": "The blank only adds HfO₂ to HfO₂, which should shift nothing, yet its vacuum step lies 0.21 ± 0.05 V from that of the stack with no layer, for an unknown cause. So the zero of these shifts is unsure by about that much, and those from the blank were mostly more negative than the measured ones.", "threshold_shift_of_all_cells_V": {"mean": -0.518, "standard_error": 0.079, "cells": 128, "mean_from_the_stack_with_no_layer": -0.305}, "r2SCAN": {"vacuum_step_hafnia_less_silica_eV": 0.568, "slab_gap_eV": 3.238, "highest_filled_state_shares": {"Si": 0.0, "O": 0.95, "Hf": 0.05, "Ra": 0.0, "Dy": 0.0}, "lowest_empty_state_shares": {"Si": 0.37, "O": 0.61, "Hf": 0.0, "Ra": 0.0, "Dy": 0.01}, "threshold_shift_V": -2.012, "largest_force_left_eV_per_angstrom": 0.485, "dopants": {"Dy": {"effective_coordination_number": 4.28, "oxygen_bond_angstrom": 2.182, "share_of_its_oxygens_on_Si": 0.67, "share_of_its_oxygens_on_Hf": 0.44}, "Ra": {"effective_coordination_number": 6.19, "oxygen_bond_angstrom": 2.813, "share_of_its_oxygens_on_Si": 0.45, "share_of_its_oxygens_on_Hf": 0.64}}, "Si_O_Si_bridges": 44, "oxygens_on_one_Si": 8, "O_O_bonds": 0}, "structure_from_the_learned_potentials": {"cell_angstrom": [10.5, 10.5, 28.0], "elements": "Si O O O O O O Si O Si O O Si O Si Si O O O O O O O Si O Si Si Si O Si O O Si O Si O O O Si Si O O O O O O Si Si O O O O O O Si Si O O O O O Si Si O O O O Si O Si O Si Hf O O Hf O O Hf Hf Hf O O Hf O O Hf O O O O O O Hf Hf O O Hf O O O O O O O O Hf O O Hf O O Hf Hf O O Hf O O O O O O Hf O Hf O O O Hf O O O Hf Hf Hf Hf O O O O O Hf Hf O O O O O Ra Dy Ra Dy", "tags": "111010101010111010011001010101100011111010010110000111001101001101000001211112221112221121212212111211121112221221221211222121111212212121212222111111111", "positions_angstrom": [[6.831, 2.439, 10.87], [2.417, 8.911, 12.287], [8.034, 4.31, 12.494], [4.388, 4.452, 6.187], [10.352, 8.922, 11.785], [7.135, 4.186, 6.12], [9.949, 2.634, 11.558], [8.097, 5.47, 6.495], [1.404, 1.134, 14.436], [2.338, 1.19, 5.931], [6.346, 1.232, 9.91], [5.652, 2.505, 7.564], [5.569, 6.208, 9.216], [6.982, 6.157, 10.087], [7.26, 5.22, 13.654], [0.326, 8.301, 8.556], [7.783, 8.843, 11.343], [5.387, 7.601, 8.165], [7.51, 8.94, 7.098], [4.811, 0.737, 12.446], [3.604, 3.61, 14.698], [2.685, 3.723, 7.899], [7.8, 0.941, 7.689], [0.082, 1.472, 10.608], [9.202, 10.196, 5.543], [4.134, 3.942, 10.674], [0.176, 9.542, 5.874], [9.572, 4.258, 11.834], [9.549, 5.746, 5.794], [6.26, 0.607, 13.099], [9.457, 5.19, 10.506], [5.148, 8.707, 5.903], [6.307, 1.23, 8.336], [0.181, 9.492, 7.488], [1.338, 9.385, 11.248], [3.442, 4.012, 12.185], [9.424, 8.294, 9.395], [4.281, 5.482, 10.045], [8.096, 5.009, 9.607], [5.132, 10.328, 6.159], [7.291, 1.565, 12.204], [1.743, 5.409, 5.959], [5.978, 4.854, 8.401], [0.117, 4.694, 12.919], [0.517, 6.892, 7.766], [3.342, 2.672, 9.926], [4.022, 4.743, 13.603], [0.481, 6.482, 6.192], [0.49, 7.967, 5.406], [2.345, 2.781, 5.474], [3.814, 0.568, 5.614], [5.426, 7.577, 11.875], [1.433, 8.794, 9.702], [9.433, 0.336, 10.302], [2.765, 4.144, 6.329], [6.256, 7.944, 6.834], [7.798, 3.396, 9.952], [6.435, 9.383, 13.405], [8.501, 5.274, 8.071], [5.576, 3.4, 11.124], [6.557, 0.323, 5.496], [7.849, 10.387, 6.427], [6.84, 8.068, 12.405], [1.314, 0.579, 11.31], [1.267, 0.123, 5.302], [0.816, 2.255, 9.402], [5.297, 0.058, 7.785], [2.272, 2.344, 8.644], [1.971, 1.234, 7.515], [5.749, 4.013, 7.01], [7.004, 6.656, 6.215], [9.18, 9.241, 10.683], [9.961, 2.44, 22.263], [4.538, 10.457, 17.431], [7.043, 4.452, 18.835], [0.469, 5.878, 18.523], [9.547, 9.411, 17.056], [3.563, 4.189, 22.69], [2.12, 7.688, 21.168], [4.711, 5.938, 22.256], [2.634, 4.26, 16.537], [6.996, 6.286, 16.996], [4.373, 8.273, 15.583], [9.959, 5.94, 22.272], [5.961, 5.938, 20.671], [6.003, 0.687, 22.637], [0.8, 2.357, 18.549], [9.87, 4.056, 18.366], [8.811, 7.691, 22.698], [0.93, 4.147, 15.67], [8.814, 0.696, 22.698], [9.878, 7.673, 18.903], [8.812, 4.188, 22.693], [4.71, 9.435, 22.262], [0.577, 9.449, 18.59], [0.71, 9.433, 20.686], [6.445, 0.991, 14.657], [8.212, 4.449, 17.189], [7.115, 7.787, 19.061], [0.754, 4.191, 22.636], [4.64, 7.842, 18.605], [1.868, 0.589, 19.003], [8.166, 2.461, 16.795], [3.238, 9.436, 20.874], [7.958, 4.755, 15.024], [3.72, 0.368, 14.891], [3.175, 7.622, 17.272], [8.49, 2.441, 20.874], [0.754, 0.69, 22.636], [7.376, 7.69, 21.165], [1.852, 4.253, 18.851], [3.563, 7.688, 22.689], [9.962, 9.439, 22.273], [5.755, 6.037, 18.519], [8.489, 9.442, 20.887], [3.235, 5.938, 20.873], [8.57, 0.682, 17.592], [0.717, 2.439, 20.681], [4.163, 5.605, 17.338], [7.15, 0.539, 19.013], [0.709, 5.943, 20.684], [3.242, 2.437, 20.88], [6.004, 4.195, 22.637], [5.374, 10.06, 15.696], [3.563, 0.686, 22.693], [5.816, 9.545, 18.668], [0.218, 1.321, 16.833], [1.738, 6.238, 16.893], [9.526, 6.14, 16.935], [7.377, 0.691, 21.17], [1.924, 7.726, 18.997], [8.488, 5.941, 20.883], [6.003, 7.684, 22.632], [8.418, 7.762, 17.513], [7.374, 4.191, 21.164], [2.153, 0.656, 16.223], [4.71, 2.438, 22.269], [6.993, 9.439, 16.925], [5.964, 2.444, 20.686], [9.831, 0.726, 19.068], [0.753, 7.69, 22.646], [5.964, 9.434, 20.679], [2.125, 4.188, 21.164], [2.126, 0.687, 21.165], [1.85, 9.224, 16.851], [7.56, 6.85, 13.28], [5.643, 4.982, 13.562], [2.572, 2.381, 17.193], [3.225, 6.118, 13.839], [9.713, 2.448, 14.558], [3.065, 1.694, 13.227], [0.366, 6.549, 14.511], [4.002, 8.093, 13.366]]}, "structure_after_r2SCAN": {"cell_angstrom": [10.5, 10.5, 28.0], "elements": "Si O O O O O O Si O Si O O Si O Si Si O O O O O O O Si O Si Si Si O Si O O Si O Si O O O Si Si O O O O O O Si Si O O O O O O Si Si O O O O O Si Si O O O O Si O Si O Si Hf O O Hf O O Hf Hf Hf O O Hf O O Hf O O O O O O Hf Hf O O Hf O O O O O O O O Hf O O Hf O O Hf Hf O O Hf O O O O O O Hf O Hf O O O Hf O O O Hf Hf Hf Hf O O O O O Hf Hf O O O O O Ra Dy Ra Dy", "tags": "111010101010111010011001010101100011111010010110000111001101001101000001211112221112221121212212111211121112221221221211222121111212212121212222111111111", "positions_angstrom": [[6.743, 2.502, 10.871], [2.171, 8.912, 12.334], [8.108, 4.414, 12.544], [4.388, 4.452, 6.187], [10.149, 9.04, 11.677], [7.135, 4.186, 6.12], [9.92, 2.697, 11.516], [8.097, 5.47, 6.495], [1.765, 1.532, 14.673], [2.338, 1.19, 5.931], [6.272, 1.28, 9.908], [5.652, 2.505, 7.564], [5.564, 6.226, 9.199], [6.967, 6.202, 10.067], [7.358, 5.516, 13.539], [0.326, 8.301, 8.556], [7.599, 9.012, 10.943], [5.387, 7.601, 8.165], [7.51, 8.94, 7.098], [4.856, 0.602, 13.282], [3.629, 4.361, 14.806], [2.685, 3.723, 7.899], [7.8, 0.941, 7.689], [0.035, 1.547, 10.541], [9.202, 10.196, 5.543], [4.064, 4.066, 10.738], [0.176, 9.542, 5.874], [9.626, 4.334, 11.83], [9.549, 5.746, 5.794], [6.526, 0.647, 13.293], [9.45, 5.211, 10.464], [5.148, 8.707, 5.903], [6.307, 1.23, 8.336], [0.181, 9.492, 7.488], [1.189, 9.423, 11.23], [3.474, 4.382, 12.256], [9.385, 8.329, 9.291], [4.274, 5.556, 10.017], [8.081, 5.045, 9.613], [5.132, 10.328, 6.159], [7.212, 1.648, 12.186], [1.743, 5.409, 5.959], [5.978, 4.854, 8.401], [0.243, 4.829, 12.816], [0.517, 6.892, 7.766], [3.265, 2.788, 9.99], [4.101, 5.308, 13.578], [0.481, 6.482, 6.192], [0.49, 7.967, 5.406], [2.345, 2.781, 5.474], [3.814, 0.568, 5.614], [5.395, 7.896, 11.841], [1.398, 8.752, 9.718], [9.356, 0.464, 10.131], [2.765, 4.144, 6.329], [6.256, 7.944, 6.834], [7.694, 3.46, 9.96], [6.86, 9.534, 13.282], [8.501, 5.274, 8.071], [5.457, 3.394, 11.213], [6.557, 0.323, 5.496], [7.849, 10.387, 6.427], [6.892, 8.267, 12.204], [1.215, 0.581, 11.175], [1.267, 0.123, 5.302], [0.787, 2.324, 9.335], [5.297, 0.058, 7.785], [2.272, 2.344, 8.644], [1.971, 1.234, 7.515], [5.749, 4.013, 7.01], [7.004, 6.656, 6.215], [9.072, 9.374, 10.489], [9.79, 3.227, 22.296], [4.127, 10.844, 17.544], [6.959, 5.202, 18.83], [0.376, 6.708, 18.524], [9.287, 10.248, 17.101], [3.393, 4.976, 22.722], [1.95, 8.474, 21.201], [4.541, 6.724, 22.289], [2.618, 5.029, 16.614], [6.891, 7.021, 16.973], [4.112, 9.148, 15.477], [9.789, 6.726, 22.304], [5.79, 6.725, 20.704], [5.832, 1.474, 22.67], [0.66, 3.216, 18.584], [9.767, 4.841, 18.361], [8.641, 8.477, 22.731], [0.926, 4.774, 15.74], [8.644, 1.483, 22.731], [9.714, 8.477, 18.909], [8.642, 4.975, 22.726], [4.539, 10.222, 22.294], [0.352, 10.295, 18.602], [0.54, 10.22, 20.719], [6.936, 1.11, 14.774], [8.143, 5.204, 17.168], [6.961, 8.521, 19.08], [0.584, 4.978, 22.669], [4.464, 8.485, 18.726], [1.732, 1.353, 19.038], [8.116, 3.204, 16.805], [3.068, 10.223, 20.907], [8.034, 5.328, 14.977], [4.156, 1.896, 15.595], [3.0, 8.448, 17.358], [8.32, 3.228, 20.907], [0.584, 1.476, 22.669], [7.206, 8.476, 21.197], [1.7, 5.115, 18.94], [3.392, 8.474, 22.721], [9.791, 10.226, 22.306], [5.657, 6.758, 18.525], [8.319, 10.228, 20.92], [3.064, 6.725, 20.906], [8.28, 1.458, 17.688], [0.547, 3.225, 20.713], [4.096, 6.367, 17.329], [6.858, 1.31, 19.036], [0.538, 6.729, 20.717], [3.071, 3.223, 20.912], [5.833, 4.981, 22.669], [5.23, 10.777, 15.75], [3.393, 1.472, 22.725], [5.584, 10.197, 18.748], [0.348, 2.035, 16.937], [1.665, 7.005, 16.877], [9.43, 6.926, 16.935], [7.207, 1.478, 21.203], [1.748, 8.459, 19.032], [8.318, 6.728, 20.916], [5.832, 8.471, 22.665], [8.276, 8.517, 17.521], [7.204, 4.978, 21.197], [2.336, 1.412, 16.657], [4.539, 3.225, 22.302], [6.714, 10.13, 17.027], [5.793, 3.231, 20.719], [9.632, 1.549, 19.07], [0.583, 8.477, 22.679], [5.793, 10.221, 20.712], [1.955, 4.974, 21.196], [1.956, 1.474, 21.198], [1.642, 9.976, 16.974], [7.7, 7.038, 12.938], [5.733, 5.307, 13.455], [2.557, 3.261, 17.486], [3.385, 6.711, 13.732], [9.875, 2.81, 14.663], [3.361, 2.339, 13.675], [0.285, 6.932, 14.351], [4.036, 8.719, 13.278]]}, "notes_on_the_results": {"known_limit": "Where our DFT code holds a lanthanide's 4f shell in the core, it uses pslibrary's PAW files with an added f projector. That projector was set by agreement with VASP, so a repeat in VASP isn't wholly independent. "}, "run_times": ["melt and quench of 2 cells with the learned potential PET-MAD, 64 runs (153 atoms): 2,595 to 5,361 s each on 4 vCPUs (AMD EPYC, Intel Xeon).", "r²SCAN relaxation in our DFT code, 128 runs (153 atoms): 208 to 2,687 s each on 16 vCPUs (AMD EPYC, Intel Xeon).", "HSE06 single point in our DFT code, 4 runs (153 atoms): 413 to 945 s each on 16 vCPUs (AMD EPYC, Intel Xeon)."]}